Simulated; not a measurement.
{"series": "The size of S on a site of Ti in metals", "what_changes": "the host", "about": "These values are gathered from the members' own records, and the series may have further members that aren't given here. A pair of members is compared in the methods that have both. The methods disagree on it if two put it in opposite orders, each by more than any stated margin, and it's otherwise too close to tell if one is within that margin. Signs are counted likewise. A percentage is null where the mean size is within the margin. Agreement between methods doesn't show that they're right.", "quantities": [{"quantity": "the relaxation volume, in Å³", "methods_and_checks": ["Plane-wave PAW DFT, from supercells' stresses, with each method on its own lattice. On about 4×4×4 k-points the main method (PBEsol, or RPBE in Fe, Co and Ni) missed 63 measured volumes of solutes and vacancies in elemental metals by just over 25% of their mean size on average, with every clear sign right, which narrowly fails a mark that was set beforehand. It was worst in iron and for both vacancies that were checked, whose contractions came out about twice the measured ones. No compound was checked. The series' departures from straight lines depend on the k-mesh, and are unsure."], "members": [{"member": "C54 TiSi2", "PBEsol": 7.3, "r²SCAN": 9.6, "RPBE": 9.0}, {"member": "rock-salt TiC", "PBEsol": 2.0, "r²SCAN": 2.7, "RPBE": 2.7}, {"member": "rock-salt TiN", "PBEsol": 2.4, "r²SCAN": 3.7, "RPBE": 4.2}], "agreement": {"margin": 0.7, "all methods": {"on_each_member's_sign": {"agree": 3, "disagree": 0}, "on_each_pair's_order": {"agree": 2, "disagree": 0, "too_close_to_tell": 1}}, "r²SCAN against PBEsol": {"on_each_member's_sign": {"agree": 3, "disagree": 0}, "on_each_pair's_order": {"agree": 2, "disagree": 0, "too_close_to_tell": 1}, "mean_difference": 1.43, "mean_absolute_difference_as_percent_of_the_mean_size": 36.8, "mean_absolute_difference_in_changes_between_members_as_percent_of_their_mean_size": 30.2}, "RPBE against PBEsol": {"on_each_member's_sign": {"agree": 3, "disagree": 0}, "on_each_pair's_order": {"agree": 2, "disagree": 0, "too_close_to_tell": 1}, "mean_difference": 1.4, "mean_absolute_difference_as_percent_of_the_mean_size": 35.9, "mean_absolute_difference_in_changes_between_members_as_percent_of_their_mean_size": 20.8}}}]}